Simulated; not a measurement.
{"title": "H₂O breaking the last Si–O back bond of (*O)Si(OH)₃, with NH₃ as the proton's relay, on α-cristobalite SiO₂(101) with 4.9 single silanols per nm² (after 2 H₂O)", "sort": "cleavage of the last back bond", "process": "chemical etching, by neutral molecules or atoms in a vacuum, with no ions, light or solvent", "equation": "(*O)Si(OH)₃ + H₂O(g) + NH₃(g) → *OH + NH₃(g) + Si(OH)₄(g)", "notation": "A star marks an atom that is bound to the rest of the solid, a dot a dangling bond, and (g) one molecule or atom in the gas.", "surface": "α-cristobalite SiO₂(101) with 4.9 single silanols per nm². The surface had already been through (*O)₃Si(OH) + H₂O(g) → (*O)₂Si(OH)₂ + *OH. Then came (*O)₂Si(OH)₂ + H₂O(g) → (*O)Si(OH)₃ + *OH. Each earlier step gave the lowest such product that a search found, whatever its barrier.", "molecules": ["H₂O, water", "NH₃, ammonia"], "series": [{"series": "A molecule breaks one of a surface atom's bonds (the etchant: H₂O; the surface: α-cristobalite SiO₂(101) with 4.9 single silanols per nm²; the site: 1; the bond: to *O (a back bond); the atom's end groups: (OH)₃; the atom's bonds to the solid: 1; the earlier steps: 2 × H₂O)", "what_changes": "the proton's relay", "here": "NH₃"}, {"series": "A molecule breaks one of a surface atom's bonds (the etchant: H₂O; the proton's relay: NH₃; the atom's end groups: (OH)₃; the atom's bonds to the solid: 1; the earlier steps: 2 × H₂O; the kind of bond: one to the solid)", "what_changes": "the surface and its site", "here": "α-cristobalite SiO₂(101) with 4.9 single silanols per nm²; site 1; (*O)Si(OH)₃; bond to *O (a back bond)"}, {"series": "A molecule breaks one of a surface atom's bonds (the etchant: H₂O; the proton's relay: NH₃; the surface: α-cristobalite SiO₂(101) with 4.9 single silanols per nm²; the site: 1; the atom's end groups at first: (OH); the kind of bond: one to the solid; the earlier steps' gas: H₂O)", "what_changes": "the number of earlier steps on that atom", "here": "2, (*O)Si(OH)₃, bond to *O (a back bond)"}], "method": {"slab": "The slab was cut from the bulk crystal, with two sheets of tetrahedra. Its lowest layers are held at the bulk's places, and their cut bonds are capped with H. Its top was annealed with the learned potential PET-MAD-S 1.6, and r²SCAN+rVV10 then chose among several forms. For this record DFT relaxed all but the 40 held atoms of the slab's 118 (Si₃₂H₂₀O₆₆), in a periodic cell of 12.86 by 12.86 Å at 99° (1.63 nm²) that is 25 Å high. The cell's sides and the held atoms' places were set beforehand, with our DFT code, another plane-wave PAW code.", "dft": "Plane-wave PAW DFT in VASP 6.6.1, with a cutoff of 500 eV, the Γ point alone, Gaussian smearing of 0.01 eV and a dipole correction. Each gas is one molecule in a box, at the same cutoff. The PAW datasets are VASP's H_GW, N_GW_new, O_GW_new and Si, whose projectors are applied in real space on slabs. Structures were converged on r²SCAN+rVV10's own forces, to 0.03 eV/Å unless a doubt says otherwise, by our optimiser, in which a learned potential only chooses the next point. Each energy is then a single point from a fresh start, with its total moment held at a whole number. Where a closed shell on a slab had orbitals that polarise easily, or a narrow gap, a start with opposed moments was tried too, and a triplet if that won, if the gap was narrow or, in r²SCAN+rVV10, if one atom had filled and empty levels close together. A molecule with a small gap was tried at other total moments. Other methods began from r²SCAN+rVV10's moments, and on a slab kept an open shell's total. The lowest state is given, and that search can miss a lower one. The values in HSE06-D3(BJ), rev-vdW-DF2 and RPBE are such single points on r²SCAN+rVV10's structures, and not those methods' own minima or saddles. RPBE has no dispersion term, so can put a state that dispersion binds, as it does a large adsorbed molecule, far too high. Short launches in RPBE start each run, seed its spins, and print the charges of r²SCAN+rVV10's orbitals, which they then hold still. Their energies and forces, of which VASP can warn, aren't used. HSE06's exact exchange is on VASP's coarser grid (PRECFOCK = Fast), which by an estimate puts about 1% of such cases off by 0.02 to 0.05 eV, or over 10% of a small value.", "search": "Paths were searched with the potential PET-MAD (PET-MAD-S 1.6, learned from r²SCAN without spin), with D3(BJ) added. From 1 choice of reacting atoms it relaxed 230 poses with the bonds half made, tried to climb from 29 of them to saddles, and drove the bonds from 16 other starts, and found 10 paths, repeats included. 4 of the lowest paths were then tried in DFT. The record gives one that runs downhill from the gas if there is one, and otherwise the lowest, preferring those without side reactions. Each saddle has a negative curvature in DFT, and was followed down on both sides. A lower path, or another reaction altogether, may exist. Any barrier between the gas and the path's start wasn't searched for in DFT. Beside those counts, a second search from 40 new starts, with another learned potential, offered DFT no further path. The lowest product was also sought by a second search, from new starts. Adsorbed forms were then sought again, by 236 relaxations on PET-MAD, this time also keeping those in which a proton passes to a base. DFT relaxed 2 of the new forms.", "clusters": "A value “on a cluster” is the slab's in HSE06-D3(BJ), plus the named method's less HSE06-D3(BJ)'s on H11NO5Si2, which is cut from each structure around the reacting atoms, with H on its 3 cut bonds. A gas is its own cluster. Those runs are PySCF's, all-electron and scalar-relativistic (X2C), with density fitting and no counterpoise correction. The functionals are in x2c-TZVPPall with added diffuse functions, and the VV10 and rVV10 terms are evaluated on densities that were converged without them. CCSD(T) is on restricted Hartree–Fock orbitals in x2c-TZVPPall, with a frozen core, and without the empty natural orbitals that MP2 and HSE06 hardly fill. MP2 adds those orbitals and the step to x2c-QZVPPall with diffuse functions, without extrapolating. Whatever the cluster leaves out, such as most of a molecule's binding by dispersion, stays the hybrid's. As a test of the cut, the change from r²SCAN+rVV10 to HSE06-D3(BJ) in the barrier differs by 0.03 eV between cluster and slab, or 2% of that value. In six steps of deposition, ωB97M-V's values on a cluster lay a mean 0.07 eV (6%) from its values on the whole slab in our DFT code, mostly binding more, and 0.19 eV (25%) for one adsorption.", "zero_point_terms": "They are harmonic, from the vibrations of 16 atoms at and around the reacting bonds, with all the others held. DFT's are from central differences of 0.03 Å, which soften the turning of an X–H, so that a free H₂'s or HF's reads up to about 200i cm⁻¹. "}, "known_errors": ["Where 17 saddles from the same search were set against experiments, mostly for small molecules on silicon and metals, r²SCAN+rVV10's energy from the gas was off by 0.38 eV on average (70% of their mean size), and too low in 16. Against seven measured activation energies of eliminations from silanes, halodisilanes and germanes in the gas, r²SCAN+rVV10 with zero-point terms was off by 0.18 eV on average (8%), and missed our mark on the changes between like reactions (0.28 eV off, or about 100% of their mean size). On those molecules ωB97M-V (7%) and CCSD(T) (5%) met our marks. The highest step of one atom's removal didn't predict the measured activation energies of eight whole etches of Si and SiO₂, and missed our mark. Three of those, all by halogens or their atoms, had a stage for which no path to a stable product was found, and the other five were off by 0.8 eV on average (about 80%). These checks, and any counts of repeated searches, are from calculations in our DFT code, another code. The quickest 26 of 28 steps that were searched afresh in both codes had the same sort of outcome, though in one a search found only a part of the path. Their r²SCAN+rVV10 barriers and other energies differed by a mean 0.018 eV (under 2%), and by at most 0.05 eV but for two reaction energies (0.13 and 0.28 eV), whose searches probably found different products. The other 2 weren't compared.", "In a random 44 steps with a whole barrier, a harder search from another seed moved that by a mean 0.04 eV (3%), and lowered no highest saddle by over 0.05 eV, but in two it found only a barrier 0.3 or 0.5 eV (5 or 48%) higher. Of eight with a partial or stray path, it lowered one by 1.05 eV (75% of those barriers' mean). Of 11 with no barrier, it gave a saddle in one. ", "Energies are electronic ones, extrapolated to no smearing, with no zero-point, thermal or entropy terms and no spin–orbit coupling. They hold for this slab and coverage, and the slab's size wasn't varied for this case.", "A lower adsorbed form may still lie nearby. ", "A surface that earlier steps prepared may not be in its lowest form. "], "reacting_bonds": {"mechanism_searched": "The reacting Si atom gains OH, and the O atom from which it parts gains H. The proton goes by way of NH₃, which takes it and gives up one of its own.", "site_and_mechanism": "by a relay", "bonds_to_form": ["Si81–O119", "N122–H120", "O78–H123"], "bonds_to_break": ["O119–H120", "N122–H123", "Si81–O78"]}, "outcome": "Two saddles were found on the path. The step's largest rise is from the adsorbed complex to the products apart.", "values": [{"quantity": "barrier", "definition": "The energy of saddle 1 less that of the adsorbed complex. It's the path's largest rise from a minimum to a later saddle. The path itself starts 0.34 eV above the latter, and no barrier between those two was calculated. Each method takes its own largest such value, among the sound states that it calculated, so in HSE06-D3(BJ) and RPBE it's from the adsorbed complex to saddle 2.", "eV": {"r²SCAN+rVV10": 1.09, "CCSD(T) on a cluster": 1.26, "HSE06-D3(BJ)": 1.24, "rev-vdW-DF2": 1.08, "RPBE": 1.52, "ωB97M-V on a cluster": 1.2}, "agreement": "The slab's 3 methods with dispersion span 0.16 eV, or 15% of r²SCAN+rVV10's value.", "zero_point_term_to_add_eV": {"r²SCAN+rVV10": -0.04}}, {"quantity": "saddle's energy from the gas", "definition": "The energy of saddle 1 less that of the reactants apart. It's negative where the saddle lies below the gas's level. Each method takes its own largest such value, among the sound states that it calculated, so in HSE06-D3(BJ) and RPBE it's from the reactants apart to saddle 2.", "eV": {"r²SCAN+rVV10": -0.25, "CCSD(T) on a cluster": 0.08, "HSE06-D3(BJ)": -0.05, "rev-vdW-DF2": -0.2, "RPBE": 0.88, "ωB97M-V on a cluster": -0.02}, "agreement": "The slab's 3 methods with dispersion agree on the sign, and span 0.20 eV, or 80% of r²SCAN+rVV10's value. RPBE, without dispersion, has the opposite sign to r²SCAN+rVV10. CCSD(T) on a cluster has the opposite sign to r²SCAN+rVV10.", "zero_point_term_to_add_eV": {"r²SCAN+rVV10": 0.17}}, {"quantity": "reverse barrier", "definition": "The energy of saddle 1 less that of intermediate 3. It's the largest such rise on the way back from the path's end. Each method takes its own largest such value, among the sound states that it calculated, so in HSE06-D3(BJ) and RPBE it's from intermediate 3 to saddle 2.", "eV": {"r²SCAN+rVV10": 0.86, "CCSD(T) on a cluster": 0.88, "HSE06-D3(BJ)": 0.92, "rev-vdW-DF2": 0.88, "RPBE": 1.3, "ωB97M-V on a cluster": 0.88}, "agreement": "The slab's 3 methods with dispersion span 0.06 eV, or 7% of r²SCAN+rVV10's value.", "zero_point_term_to_add_eV": {"r²SCAN+rVV10": -0.06}}, {"quantity": "largest rise", "definition": "Each method's own largest rise from one state to a later one, between the reactants and the products, among the states that it calculated. In r²SCAN+rVV10 it's from the adsorbed complex to the products apart.", "eV": {"r²SCAN+rVV10": 2.04, "CCSD(T) on a cluster": 1.92, "HSE06-D3(BJ)": 2.01, "rev-vdW-DF2": 1.9, "RPBE": 1.52, "ωB97M-V on a cluster": 1.93}, "agreement": "The slab's 3 methods with dispersion span 0.14 eV, or 7% of r²SCAN+rVV10's value.", "zero_point_term_to_add_eV": {"r²SCAN+rVV10": -0.22}}, {"quantity": "adsorption energy", "definition": "The energy of the adsorbed complex less that of the reactants apart. It's negative where the gas binds, before it reacts. Only places near the reacting sites were searched.", "eV": {"r²SCAN+rVV10": -1.34, "CCSD(T) on a cluster": -1.18, "HSE06-D3(BJ)": -1.29, "rev-vdW-DF2": -1.28, "RPBE": -0.65, "ωB97M-V on a cluster": -1.22}, "agreement": "The slab's 3 methods with dispersion agree on the sign, and span 0.06 eV, or 4% of r²SCAN+rVV10's value. RPBE, without dispersion, has the same sign as r²SCAN+rVV10.", "zero_point_term_to_add_eV": {"r²SCAN+rVV10": 0.2}}, {"quantity": "reaction energy", "definition": "The energy of the products apart less that of the reactants apart. It's negative where the step releases energy. The surface after was relaxed from this path's end, and may not be in its lowest form.", "eV": {"r²SCAN+rVV10": 0.69, "CCSD(T) on a cluster": 0.74, "HSE06-D3(BJ)": 0.72, "rev-vdW-DF2": 0.61, "RPBE": -0.16, "ωB97M-V on a cluster": 0.71}, "agreement": "The slab's 3 methods with dispersion agree on the sign, and span 0.11 eV, or 16% of r²SCAN+rVV10's value. RPBE, without dispersion, has the opposite sign to r²SCAN+rVV10.", "zero_point_term_to_add_eV": {"r²SCAN+rVV10": -0.02}}, {"quantity": "reaction energy before anything leaves", "definition": "The energy of the path's end less that of the reactants apart.", "eV": {"r²SCAN+rVV10": -1.06, "CCSD(T) on a cluster": -0.77, "HSE06-D3(BJ)": -0.9, "rev-vdW-DF2": -0.97, "RPBE": -0.29, "ωB97M-V on a cluster": -0.85}, "agreement": "The slab's 3 methods with dispersion agree on the sign, and span 0.16 eV, or 15% of r²SCAN+rVV10's value. RPBE, without dispersion, has the same sign as r²SCAN+rVV10.", "zero_point_term_to_add_eV": {"r²SCAN+rVV10": 0.17}}, {"quantity": "desorption energy of what leaves", "definition": "The energy of the products apart less that of the path's end. It includes the surface's relaxation afterwards, and no barrier to it was searched for.", "eV": {"r²SCAN+rVV10": 1.75, "CCSD(T) on a cluster": 1.52, "HSE06-D3(BJ)": 1.61, "rev-vdW-DF2": 1.58, "RPBE": 0.13, "ωB97M-V on a cluster": 1.56}, "agreement": "The slab's 3 methods with dispersion agree on the sign, and span 0.17 eV, or 10% of r²SCAN+rVV10's value. RPBE, without dispersion, has the same sign as r²SCAN+rVV10.", "zero_point_term_to_add_eV": {"r²SCAN+rVV10": -0.18}}], "rate_constants": {"about": "log₁₀ of rates in s⁻¹ over one saddle at one site, by harmonic transition-state theory. Each takes its method's energies, and r²SCAN+rVV10's quantum vibrations of the atoms that the zero-point terms cover, with those under 50 cm⁻¹ raised to that. The spread is that of the methods with dispersion. It isn't the whole error, since tunnelling, other paths, anharmonic motion and the other atoms' entropy are left out. None is given where a barrier is too low for the theory, or from a molecule that the method binds by under 3kT. They haven't been checked against measurements, and aren't rates of growth or etching.", "tables": [{"of": "From the adsorbed complex over saddle 1. The molecule can desorb instead, so this doesn't rank gases by how readily they react. The products lie above this saddle, so the whole step can be far slower. In RPBE another of the path's rises is larger, so there the step can be slower than this.", "rates": [{"celsius": 25, "log10_per_second": {"r²SCAN+rVV10": -6.1, "CCSD(T) on a cluster": -8.8, "HSE06-D3(BJ)": -8.3, "rev-vdW-DF2": -5.9, "RPBE": -11.5, "ωB97M-V on a cluster": -7.8}, "spread_in_decades": 2.9}, {"celsius": 250, "log10_per_second": {"r²SCAN+rVV10": 1.6, "CCSD(T) on a cluster": 0.0, "HSE06-D3(BJ)": 0.3, "rev-vdW-DF2": 1.7, "RPBE": -1.5, "ωB97M-V on a cluster": 0.6}, "spread_in_decades": 1.7}, {"celsius": 600, "log10_per_second": {"r²SCAN+rVV10": 5.7, "CCSD(T) on a cluster": 4.7, "HSE06-D3(BJ)": 4.9, "rev-vdW-DF2": 5.7, "RPBE": 3.8, "ωB97M-V on a cluster": 5.1}, "spread_in_decades": 1.0}]}, {"of": "Backwards from intermediate 3 over saddle 1. The molecule can desorb instead, so this doesn't rank gases by how readily they react.", "rates": [{"celsius": 25, "log10_per_second": {"r²SCAN+rVV10": -1.8, "CCSD(T) on a cluster": -2.2, "HSE06-D3(BJ)": -2.5, "rev-vdW-DF2": -2.2, "RPBE": null, "ωB97M-V on a cluster": -2.0}, "spread_in_decades": 0.7}, {"celsius": 250, "log10_per_second": {"r²SCAN+rVV10": 4.0, "CCSD(T) on a cluster": 3.8, "HSE06-D3(BJ)": 3.7, "rev-vdW-DF2": 3.8, "RPBE": null, "ωB97M-V on a cluster": 3.9}, "spread_in_decades": 0.3}, {"celsius": 600, "log10_per_second": {"r²SCAN+rVV10": 7.2, "CCSD(T) on a cluster": 7.1, "HSE06-D3(BJ)": 7.0, "rev-vdW-DF2": 7.1, "RPBE": null, "ωB97M-V on a cluster": 7.1}, "spread_in_decades": 0.2}]}]}, "notes": ["Where two minima follow each other on the path, the saddle between them wasn't located. They can differ in conformation or in bonding.", "N122–H123 parted between intermediate 3 and the path's end, along a rough scan that rose by 0.09 eV at most and stayed below the highest saddle.", "A separate search over sites and conformers found no product of this equation alone that lies more than 0.05 eV below this path's."], "states": {"about": "All of these are r²SCAN+rVV10's, unless a key names another method. An atom's number is its place in the cell, and a bonded neighbour is any atom within about 1.3 times the sum of the covalent radii, which at a saddle can be a mere contact. Energies count from the surface before the step, with any arriving gas far away. An imaginary wavenumber is from DFT's curvature along a direction that the optimiser's model gave, so its size is roughly a lower limit. Stiff vibrations are the harmonic ones above 1300 cm⁻¹, of the atoms around the reacting bonds alone. A slab's gap and edges are those of the whole thin slab at its k-points, surface states and underside included, so they aren't the material's own. Where a molecule has no bound empty level, its LUMO is a state of its box. The dipole is the whole cell's, and is positive where its positive end is on top. Bader's charges are from VASP's smooth valence density, in basins that critic2 found, and in tests lay up to 0.23 e from those of our DFT code (about 6% of Si's, and 10% of H's). ", "in_order": [{"state": "the surface before the step", "is": "a minimum", "lengths_Å": {"Si81–O78": 1.63}, "stiff_vibrations_per_cm": [3413, 3591, 3800], "bonded_neighbours_Å": {"O78": "Si54 1.62, Si81 1.63", "Si81": "O113 1.61, O78 1.63, O105 1.64, O116 1.64"}, "bader_charges_e": {"O78": -1.64, "Si81": 3.22}, "gap_eV": {"r²SCAN+rVV10": 6.64, "HSE06-D3(BJ)": 7.71}, "band_edges_from_the_vacuum_eV": {"r²SCAN+rVV10": {"highest_filled": -8.26, "lowest_empty": -1.62}, "HSE06-D3(BJ)": {"highest_filled": -9.18, "lowest_empty": -1.47}}, "dipole_e_Å": -0.12, "angles_deg": {"Si81–O78–Si54": 142}}, {"state": "the first arriving gas", "is": "a molecule of H₂O", "lengths_Å": {"O119–H120": 0.96}, "stiff_vibrations_per_cm": [1629, 3778, 3882], "bonded_neighbours_Å": {"O119": "H120 0.96, H121 0.96", "H120": "O119 0.96"}, "bader_charges_e": {"O119": -1.25, "H120": 0.62}, "homo_lumo_gap_eV": {"r²SCAN+rVV10": 7.19, "HSE06-D3(BJ)": 7.95}}, {"state": "the second arriving gas", "is": "a molecule of NH₃", "lengths_Å": {"N122–H123": 1.01}, "stiff_vibrations_per_cm": [1663, 1665, 3449, 3570, 3574], "bonded_neighbours_Å": {"N122": "H124 1.01, H123 1.01, H125 1.01", "H123": "N122 1.01"}, "bader_charges_e": {"N122": -1.23, "H123": 0.41}, "homo_lumo_gap_eV": {"r²SCAN+rVV10": 6.21, "HSE06-D3(BJ)": 6.75}}, {"state": "the adsorbed complex", "is": "a minimum off the path, the lowest that was found with the gas whole, which may lie at another site", "energy_eV": -1.34, "lengths_Å": {"N122–H120": 1.73, "O119–H120": 1.01, "N122–H123": 1.02, "O119–H118": 1.58, "H125–O99": 2.03}, "bonded_neighbours_Å": {"O99": "H103 0.97, Si75 1.63", "H118": "O116 1.01", "O119": "H121 0.96, H120 1.01", "H120": "O119 1.01", "N122": "H124 1.01, H123 1.02, H125 1.02", "H123": "N122 1.02", "H125": "N122 1.02"}, "bader_charges_e": {"O99": -1.49, "H118": 0.7, "O119": -1.34, "H120": 0.68, "N122": -1.3, "H123": 0.46, "H125": 0.47, "sum over the atoms from the gas": 0.05}, "gap_eV": {"r²SCAN+rVV10": 5.73, "HSE06-D3(BJ)": 6.67}, "dipole_e_Å": -0.05}, {"state": "the path's start", "is": "a minimum", "energy_eV": -1.0, "lengths_Å": {"Si81–O119": 3.73, "N122–H120": 1.77, "O78–H123": 5.62, "O119–H120": 1.0, "N122–H123": 1.02, "Si81–O78": 1.64}}, {"state": "saddle 1", "is": "a saddle", "energy_eV": -0.25, "lengths_Å": {"Si81–O119": 1.96, "N122–H120": 1.29, "O78–H123": 4.49, "O119–H120": 1.21, "N122–H123": 1.02, "Si81–O78": 1.68}, "angles_deg": {"H120–O119–Si81": 129, "O78–Si81–O119": 89, "O119–H120–N122": 170, "H123–N122–H120": 107, "N122–H123–O78": 71, "Si81–O78–H123": 84}, "imaginary_wavenumber_per_cm": 280, "bonded_neighbours_Å": {"O78": "Si54 1.64, Si81 1.68", "Si81": "O116 1.63, O78 1.68, O105 1.69, O113 1.74, O119 1.96", "O119": "H121 0.97, H120 1.21, Si81 1.96", "H120": "O119 1.21, N122 1.29", "N122": "H124 1.02, H123 1.02, H125 1.02, H120 1.29", "H123": "N122 1.02"}, "bader_charges_e": {"O78": -1.62, "Si81": 3.23, "O119": -1.36, "H120": 0.62, "N122": -1.3, "H123": 0.48}, "gap_eV": {"r²SCAN+rVV10": 5.57, "HSE06-D3(BJ)": 6.5}, "dipole_e_Å": 0.61}, {"state": "intermediate 1", "is": "a minimum", "energy_eV": -0.28, "lengths_Å": {"Si81–O119": 1.86, "N122–H120": 1.11, "O78–H123": 4.4, "O119–H120": 1.48, "N122–H123": 1.02, "Si81–O78": 1.69}}, {"state": "intermediate 2", "is": "a minimum", "energy_eV": -0.5, "lengths_Å": {"Si81–O119": 1.72, "N122–H120": 1.07, "O78–H123": 2.95, "O119–H120": 2.51, "N122–H123": 1.03, "Si81–O78": 1.79}}, {"state": "saddle 2", "is": "a saddle", "energy_eV": -0.3, "lengths_Å": {"Si81–O119": 1.67, "N122–H120": 1.04, "O78–H123": 2.07, "O119–H120": 2.66, "N122–H123": 1.04, "Si81–O78": 2.24}, "angles_deg": {"H120–O119–Si81": 73, "O78–Si81–O119": 81, "O119–H120–N122": 94, "H123–N122–H120": 104, "N122–H123–O78": 145, "Si81–O78–H123": 89}, "bonded_neighbours_Å": {"O78": "Si54 1.63, Si81 2.24", "Si81": "O116 1.64, O113 1.65, O119 1.67, O105 1.70, O78 2.24", "O119": "H121 0.97, Si81 1.67", "H120": "N122 1.04", "N122": "H124 1.02, H125 1.03, H123 1.04, H120 1.04", "H123": "N122 1.04"}, "bader_charges_e": {"O78": -1.55, "Si81": 3.21, "O119": -1.46, "H120": 0.56, "N122": -1.34, "H123": 0.57}, "gap_eV": {"r²SCAN+rVV10": 5.74, "HSE06-D3(BJ)": 6.6}, "dipole_e_Å": 0.69}, {"state": "intermediate 3", "is": "a minimum", "energy_eV": -1.11, "lengths_Å": {"Si81–O119": 1.63, "N122–H120": 1.03, "O78–H123": 1.5, "O119–H120": 2.56, "N122–H123": 1.1, "Si81–O78": 3.63}, "bonded_neighbours_Å": {"O78": "Si54 1.58", "Si81": "O105 1.63, O119 1.63, O113 1.63, O116 1.63", "O119": "H121 0.97, Si81 1.63", "H120": "N122 1.03", "N122": "H124 1.02, H125 1.02, H120 1.03, H123 1.10", "H123": "N122 1.10"}, "bader_charges_e": {"O78": -1.53, "Si81": 3.22, "O119": -1.49, "H120": 0.53, "N122": -1.32, "H123": 0.6}, "gap_eV": {"r²SCAN+rVV10": 5.66, "HSE06-D3(BJ)": 6.58}, "dipole_e_Å": 0.32}, {"state": "the path's end", "is": "a minimum", "energy_eV": -1.06, "lengths_Å": {"Si81–O119": 1.64, "N122–H120": 1.02, "O78–H123": 1.05, "O119–H120": 2.62, "N122–H123": 1.58, "Si81–O78": 3.49}, "bonded_neighbours_Å": {"O78": "H123 1.05, Si54 1.61", "Si81": "O116 1.62, O105 1.63, O119 1.64, O113 1.64", "O119": "H121 0.98, Si81 1.64", "H120": "N122 1.02", "N122": "H124 1.01, H125 1.01, H120 1.02", "H123": "O78 1.05"}, "bader_charges_e": {"O78": -1.52, "Si81": 3.22, "O119": -1.5, "H120": 0.46, "N122": -1.28, "H123": 0.66}, "gap_eV": {"r²SCAN+rVV10": 6.09, "HSE06-D3(BJ)": 7.01}, "dipole_e_Å": 0.2}, {"state": "the surface after the step", "is": "a minimum", "lengths_Å": {"O78–H123": 0.97}, "stiff_vibrations_per_cm": [3559], "bonded_neighbours_Å": {"O78": "H123 0.97, Si54 1.61", "H123": "O78 0.97"}, "bader_charges_e": {"O78": -1.54, "H123": 0.73}, "gap_eV": {"r²SCAN+rVV10": 6.68, "HSE06-D3(BJ)": 7.7}, "band_edges_from_the_vacuum_eV": {"r²SCAN+rVV10": {"highest_filled": -8.18, "lowest_empty": -1.5}, "HSE06-D3(BJ)": {"highest_filled": -9.08, "lowest_empty": -1.37}}, "dipole_e_Å": -0.01}, {"state": "the first leaving gas", "is": "a molecule of NH₃", "lengths_Å": {"N122–H120": 1.01}, "stiff_vibrations_per_cm": [1661, 1664, 3448, 3569, 3572], "bonded_neighbours_Å": {"H120": "N122 1.01", "N122": "H120 1.01, H125 1.01, H124 1.01"}, "bader_charges_e": {"H120": 0.41, "N122": -1.24}, "homo_lumo_gap_eV": {"r²SCAN+rVV10": 6.21, "HSE06-D3(BJ)": 6.76}}, {"state": "the second leaving gas", "is": "a molecule of SiH₄O₄", "lengths_Å": {"Si81–O119": 1.63}, "stiff_vibrations_per_cm": [3855, 3857, 3858, 3862], "bonded_neighbours_Å": {"Si81": "O116 1.63, O105 1.63, O113 1.63, O119 1.63", "O119": "H121 0.96, Si81 1.63"}, "bader_charges_e": {"Si81": 3.23, "O119": -1.46}, "homo_lumo_gap_eV": {"r²SCAN+rVV10": 7.23, "HSE06-D3(BJ)": 7.95}}]}, "structures": {"about": "Positions in Å of the reacting groups and the atoms that hold them, with the vacuum along +z. The minima and saddles are r²SCAN+rVV10's. The slab is periodic in its plane, so two bonded atoms may be printed a cell apart.", "the path's start": "Si54 4.50 0.37 11.34; O78 5.47 0.44 12.64; Si81 5.80 -0.05 14.17; O105 4.63 0.01 15.29; H109 3.88 -0.55 15.05; O113 6.17 -1.63 13.87; H115 6.32 -2.27 14.57; O116 6.97 0.85 14.82; H118 7.74 0.89 14.23; O119 4.24 2.71 16.13; H120 4.90 3.43 15.92; H121 4.74 1.89 16.25; N122 5.97 4.81 15.60; H123 5.51 5.52 15.03; H124 6.23 5.26 16.47; H125 6.83 4.57 15.12", "saddle 1": "Si54 4.55 0.41 11.40; O78 5.48 0.55 12.75; Si81 5.80 -0.08 14.27; O105 4.63 -0.54 15.40; H109 4.65 -1.48 15.56; O113 5.92 -1.68 13.60; H115 6.32 -2.37 14.15; O116 7.27 0.07 14.98; H118 8.00 0.16 14.34; O119 5.32 1.66 15.04; H120 5.95 2.69 15.06; H121 5.24 1.40 15.97; N122 6.46 3.87 15.24; H123 5.82 4.53 14.79; H124 6.51 4.11 16.22; H125 7.39 4.02 14.83", "saddle 2": "Si54 4.70 0.45 11.46; O78 5.77 0.57 12.68; Si81 5.83 -0.61 14.58; O105 5.43 -1.58 15.93; H109 6.10 -2.20 16.22; O113 5.89 -1.82 13.46; H115 6.03 -2.72 13.81; O116 7.29 0.00 14.99; H118 7.92 0.17 14.24; O119 4.64 0.48 14.99; H120 6.95 1.77 15.15; H121 4.23 0.15 15.80; N122 6.61 2.62 14.65; H123 6.29 2.26 13.74; H124 5.80 3.03 15.12; H125 7.35 3.32 14.52", "the path's end": "Si54 4.67 0.50 11.38; O78 5.85 0.76 12.45; Si81 6.25 -1.11 15.36; O105 6.22 -1.99 16.73; H109 7.02 -1.96 17.27; O113 6.20 -2.09 14.05; H115 6.51 -3.01 14.14; O116 7.58 -0.18 15.40; H118 8.02 0.04 14.56; O119 4.90 -0.19 15.27; H120 6.73 1.68 15.20; H121 4.17 -0.70 14.87; N122 6.24 2.29 14.55; H123 5.88 1.41 13.28; H124 5.47 2.73 15.04; H125 6.88 3.03 14.27"}, "run_times": ["search for the lowest product with the learned potential PET-MAD and D3(BJ), 4 runs (115 to 125 atoms): 572 to 1,193 s each on 16 vCPUs (AMD EPYC).", "relaxations with the learned potential PET-MAD and D3(BJ) (118 atoms): 1,099 s on 8 vCPUs (AMD EPYC).", "search for the step's paths with the learned potential PET-MAD and D3(BJ) (125 atoms): 11,771 s on 16 vCPUs (Intel Xeon).", "starts for a second search with the learned potential PET-MAD and D3(BJ) (125 atoms): 733 s on 8 vCPUs (AMD EPYC).", "searches for saddles and their ends with a learned potential, and not DFT (125 atoms): 251 s on one shared H100.", "first guesses at the step's saddles with the learned potential PET-MAD and D3(BJ) (121 atoms): 744 s on 16 vCPUs (AMD EPYC).", "relaxations with a learned potential, and not DFT (112 atoms): 23 s on one shared H100.", "checks of the proposed structures with the learned potential PET-MAD and D3(BJ) (121 atoms): 113 s on 8 vCPUs (AMD EPYC).", "search for adsorbed complexes with the learned potential PET-MAD and D3(BJ), 2 runs (125 atoms): 876 to 1,531 s each on 16 vCPUs (AMD EPYC, Intel Xeon).", "single points of a molecule or a capped cluster in HSE06-D3(BJ), ωB97M-V, r²SCAN+rVV10, in a triple-zeta basis, in PySCF, 11 runs (3 to 19 atoms): 9 to 104 s each on 8 vCPUs (AMD EPYC).", "CCSD(T) of a molecule or a capped cluster in a triple-zeta basis, with MP2 in a quadruple-zeta one, in PySCF, 6 runs (3 to 12 atoms): 6 to 102 s each on 8 vCPUs (AMD EPYC, Intel Xeon).", "CCSD(T) of a molecule or a capped cluster in a triple-zeta basis, with MP2 in a quadruple-zeta one, in PySCF, 5 runs (19 atoms): 462 to 544 s each on 16 vCPUs (AMD EPYC, Intel Xeon)."]}